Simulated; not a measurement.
{"material": "amorphous Zn₀.₇Ti₀.₃O₁.₃ on 4H-SiC", "family": "amorphous insulators on GaN and silicon carbide", "design": {"channel": "4H-SiC", "host": "Zn", "guest": "Ti", "share": 0.3, "nitrogen": 0}, "what": "one periodic stack of amorphous Zn₀.₇Ti₀.₃O₁.₃ and 4H-SiC(0001), with two interfaces", "formula": "Ti15Zn35C120H24O77Si120", "method": "Quenched from the melt with the learned potential PET-MAD, and partly relaxed in r²SCAN with the channel's inner planes held. The barriers use this stack's line-up, HSE06 edges for the channel, and dielectric-dependent PBE0 edges for the vibrating glass. The channel is two mirrored halves, whose backs are capped with hydrogen and face each other across a gap.", "check_against_measurements": {"summary": "Barriers for holes were compared with 18 photoemission values from three groups, mostly of simple oxides on GaN. A change of insulator within one group's values was 0.63 eV off, against 1.03 eV for predicting no change, but among the metal oxides alone it was hardly better than predicting no change. Barriers for electrons failed the same check (1.6 eV off, no better than no change), and oxynitrides, the interface's own dipole and the other properties are unchecked.", "properties": {"barrier for holes": {"bar": "missed, with an error in a change of 0.63 eV, where 0.5 was allowed and predicting no change gives 1.03", "least_change_taken_as_resolved": "0.65 eV"}}, "failed": {"barrier for electrons": "an error in a change of 1.63 eV, against a bar of 0.50 and 1.60 for predicting no change"}}, "known_limit": "Against 12 measured cases on GaN and SiC, ten of this method's conduction edges were within about 0.8 eV, as often high as low. MgO's was about 3 eV too low, and that of an oxide of Al and Ti 1.5 eV too high. So a change in the barrier for electrons between insulators was no better than predicting none.", "caveats": ["By our own rule, a cell is partly crystallised if its cations' strongest Bragg peak is over half a perfect crystal's. Glassy ones have 0.15 to 0.4 of it, and some lie between.", "The hybrid's gaps of these glasses can miss those of real films by about 2 eV either way. Silica's is 9.9 eV against a measured 8.9 (Afanas'ev and Stesmans, 2000), and MgO's barriers on GaN are 2.3 eV for holes and 0.1 for electrons, against a measured 1.2 and 2.8 (Supardan and colleagues, 2019)."], "quench_ps": 15.3, "partly_crystallised": false, "strongest_bragg_peak_of_the_cations": 0.319, "barriers_ev": {"electrons": -0.426, "holes": 1.717}, "r2scan_gap_at_one_k_point_ev": 2.133, "largest_force_left_ev_angstrom": 0.1, "structure_from_learned_potential": {"lattice_angstrom": [[9.228, 5.328, 0.0], [-9.228, 5.328, 0.0], [0.0, 0.0, 45.48]], "sites_fractional": [["Si", 0.0012, 0.503, 0.6028], ["Si", 0.1709, 0.8363, 0.6037], ["Si", 0.0023, 0.0037, 0.6035], ["Si", 0.1667, 0.3373, 0.6019], ["Si", 0.3352, 0.6698, 0.6041], ["Si", 0.3361, 0.1684, 0.603], ["Si", 0.5019, 0.5026, 0.6028], ["Si", 0.6681, 0.8336, 0.6022], ["Si", 0.5051, 0.0035, 0.6018], ["Si", 0.6696, 0.335, 0.6033], ["Si", 0.8324, 0.6682, 0.6025], ["Si", 0.8361, 0.1721, 0.602], ["C", 0.1685, 0.6686, 0.5895], ["C", 0.3364, 0.0025, 0.5889], ["C", 0.1691, 0.1698, 0.5893], ["C", 0.3348, 0.5029, 0.5893], ["C", 0.5013, 0.8345, 0.589], ["C", 0.5023, 0.3354, 0.5895], ["C", 0.667, 0.6678, 0.5881], ["C", 0.8351, 0.0029, 0.5893], ["C", 0.6695, 0.1698, 0.5882], ["C", 0.8348, 0.5023, 0.589], ["C", 0.0022, 0.836, 0.59], ["C", 0.0015, 0.3372, 0.5882], ["Si", 0.167, 0.667, 0.5477], ["Si", 0.3336, 0.0003, 0.5474], ["Si", 0.167, 0.167, 0.5475], ["Si", 0.3337, 0.5007, 0.5475], ["Si", 0.4998, 0.8331, 0.5474], ["Si", 0.5004, 0.3337, 0.5476], ["Si", 0.6665, 0.6666, 0.547], ["Si", 0.8336, 0.0004, 0.5475], ["Si", 0.667, 0.1672, 0.547], ["Si", 0.8335, 0.5003, 0.5474], ["Si", 0.0005, 0.8338, 0.5479], ["Si", 0.0001, 0.3341, 0.547], ["C", 0.1667, 0.5, 0.5335], ["C", 0.3333, 0.8333, 0.5335], ["C", 0.1667, 1.0, 0.5335], ["C", 0.3333, 0.3333, 0.5335], ["C", 0.5, 0.6667, 0.5335], ["C", 0.5, 0.1667, 0.5335], ["C", 0.6667, 0.5, 0.5335], ["C", 0.8333, 0.8333, 0.5335], ["C", 0.6667, 1.0, 0.5335], ["C", 0.8333, 0.3333, 0.5335], ["C", 0.0, 0.6667, 0.5335], ["C", 0.0, 0.1667, 0.5335], ["Si", 0.1667, 0.5, 0.4918], ["Si", 0.3333, 0.8333, 0.4918], ["Si", 0.1667, 1.0, 0.4918], ["Si", 0.3333, 0.3333, 0.4918], ["Si", 0.5, 0.6667, 0.4918], ["Si", 0.5, 0.1667, 0.4918], ["Si", 0.6667, 0.5, 0.4918], ["Si", 0.8333, 0.8333, 0.4918], ["Si", 0.6667, 1.0, 0.4918], ["Si", 0.8333, 0.3333, 0.4918], ["Si", 0.0, 0.6667, 0.4918], ["Si", 0.0, 0.1667, 0.4918], ["C", 0.1667, 0.6667, 0.478], ["C", 0.3333, 0.0, 0.478], ["C", 0.1667, 0.1667, 0.478], ["C", 0.3333, 0.5, 0.478], ["C", 0.5, 0.8333, 0.478], ["C", 0.5, 0.3333, 0.478], ["C", 0.6667, 0.6667, 0.478], ["C", 0.8333, 0.0, 0.478], ["C", 0.6667, 0.1667, 0.478], ["C", 0.8333, 0.5, 0.478], ["C", 0.0, 0.8333, 0.478], ["C", 0.0, 0.3333, 0.478], ["Si", 0.1667, 0.6667, 0.4365], ["Si", 0.3333, 0.0, 0.4365], ["Si", 0.1667, 0.1667, 0.4365], ["Si", 0.3333, 0.5, 0.4365], ["Si", 0.5, 0.8333, 0.4365], ["Si", 0.5, 0.3333, 0.4365], ["Si", 0.6667, 0.6667, 0.4365], ["Si", 0.8333, 0.0, 0.4365], ["Si", 0.6667, 0.1667, 0.4365], ["Si", 0.8333, 0.5, 0.4365], ["Si", 0.0, 0.8333, 0.4365], ["Si", 0.0, 0.3333, 0.4365], ["C", 1.0, 0.5, 0.4227], ["C", 0.1667, 0.8333, 0.4227], ["C", 0.0, 0.0, 0.4227], ["C", 0.1667, 0.3333, 0.4227], ["C", 0.3333, 0.6667, 0.4227], ["C", 0.3333, 0.1667, 0.4227], ["C", 0.5, 0.5, 0.4227], ["C", 0.6667, 0.8333, 0.4227], ["C", 0.5, 1.0, 0.4227], ["C", 0.6667, 0.3333, 0.4227], ["C", 0.8333, 0.6667, 0.4227], ["C", 0.8333, 0.1667, 0.4227], ["Si", 1.0, 0.5, 0.3811], ["Si", 0.1667, 0.8333, 0.3811], ["Si", 0.0, 0.0, 0.3811], ["Si", 0.1667, 0.3333, 0.3811], ["Si", 0.3333, 0.6667, 0.3811], ["Si", 0.3333, 0.1667, 0.3811], ["Si", 0.5, 0.5, 0.3811], ["Si", 0.6667, 0.8333, 0.3811], ["Si", 0.5, 1.0, 0.3811], ["Si", 0.6667, 0.3333, 0.3811], ["Si", 0.8333, 0.6667, 0.3811], ["Si", 0.8333, 0.1667, 0.3811], ["C", 0.1667, 0.6667, 0.3672], ["C", 0.3333, 0.0, 0.3672], ["C", 0.1667, 0.1667, 0.3672], ["C", 0.3333, 0.5, 0.3672], ["C", 0.5, 0.8333, 0.3672], ["C", 0.5, 0.3333, 0.3672], ["C", 0.6667, 0.6667, 0.3672], ["C", 0.8333, 0.0, 0.3672], ["C", 0.6667, 0.1667, 0.3672], ["C", 0.8333, 0.5, 0.3672], ["C", 0.0, 0.8333, 0.3672], ["C", 0.0, 0.3333, 0.3672], ["H", 0.1667, 0.6667, 0.3437], ["H", 0.3333, 0.0, 0.3437], ["H", 0.1667, 0.1667, 0.3437], ["H", 0.3333, 0.5, 0.3437], ["H", 0.5, 0.8333, 0.3437], ["H", 0.5, 0.3333, 0.3437], ["H", 0.6667, 0.6667, 0.3437], ["H", 0.8333, 0.0, 0.3437], ["H", 0.6667, 0.1667, 0.3437], ["H", 0.8333, 0.5, 0.3437], ["H", 0.0, 0.8333, 0.3437], ["H", 0.0, 0.3333, 0.3437], ["Si", 0.0012, 0.5036, 0.0005], ["Si", 0.1663, 0.8365, 0.9998], ["Si", 0.0029, 0.0033, 0.0001], ["Si", 0.1684, 0.3386, 0.0003], ["Si", 0.3334, 0.6698, 1.0], ["Si", 0.3306, 0.1685, 0.9996], ["Si", 0.5024, 0.5048, 0.9993], ["Si", 0.6668, 0.8346, 0.0001], ["Si", 0.4998, 0.0033, 0.9991], ["Si", 0.6684, 0.3364, 0.9996], ["Si", 0.8358, 0.6681, 0.9999], ["Si", 0.8343, 0.1721, 0.0007], ["C", 0.1674, 0.6704, 0.0138], ["C", 0.3327, 0.0027, 0.0134], ["C", 0.1668, 0.1707, 0.0139], ["C", 0.3358, 0.504, 0.0138], ["C", 0.5002, 0.836, 0.0133], ["C", 0.4997, 0.3356, 0.0127], ["C", 0.6688, 0.6686, 0.0135], ["C", 0.8345, 0.0028, 0.0134], ["C", 0.6661, 0.1691, 0.0137], ["C", 0.8342, 0.5018, 0.014], ["C", 0.0003, 0.8358, 0.0138], ["C", 0.002, 0.3377, 0.0141], ["Si", 0.1669, 0.6675, 0.0553], ["Si", 0.3332, 0.0005, 0.0551], ["Si", 0.1667, 0.1674, 0.0554], ["Si", 0.334, 0.5008, 0.0553], ["Si", 0.4999, 0.8338, 0.055], ["Si", 0.4999, 0.3336, 0.0548], ["Si", 0.667, 0.6667, 0.0551], ["Si", 0.8335, 0.0003, 0.0552], ["Si", 0.6662, 0.167, 0.0552], ["Si", 0.8334, 0.5001, 0.0554], ["Si", 1.0, 0.8336, 0.0553], ["Si", 0.0004, 0.3342, 0.0555], ["C", 0.1667, 0.5, 0.0691], ["C", 0.3333, 0.8333, 0.0691], ["C", 0.1667, 1.0, 0.0691], ["C", 0.3333, 0.3333, 0.0691], ["C", 0.5, 0.6667, 0.0691], ["C", 0.5, 0.1667, 0.0691], ["C", 0.6667, 0.5, 0.0691], ["C", 0.8333, 0.8333, 0.0691], ["C", 0.6667, 1.0, 0.0691], ["C", 0.8333, 0.3333, 0.0691], ["C", 0.0, 0.6667, 0.0691], ["C", 0.0, 0.1667, 0.0691], ["Si", 0.1667, 0.5, 0.1107], ["Si", 0.3333, 0.8333, 0.1107], ["Si", 0.1667, 1.0, 0.1107], ["Si", 0.3333, 0.3333, 0.1107], ["Si", 0.5, 0.6667, 0.1107], ["Si", 0.5, 0.1667, 0.1107], ["Si", 0.6667, 0.5, 0.1107], ["Si", 0.8333, 0.8333, 0.1107], ["Si", 0.6667, 1.0, 0.1107], ["Si", 0.8333, 0.3333, 0.1107], ["Si", 0.0, 0.6667, 0.1107], ["Si", 0.0, 0.1667, 0.1107], ["C", 0.1667, 0.6667, 0.1246], ["C", 0.3333, 0.0, 0.1246], ["C", 0.1667, 0.1667, 0.1246], ["C", 0.3333, 0.5, 0.1246], ["C", 0.5, 0.8333, 0.1246], ["C", 0.5, 0.3333, 0.1246], ["C", 0.6667, 0.6667, 0.1246], ["C", 0.8333, 0.0, 0.1246], ["C", 0.6667, 0.1667, 0.1246], ["C", 0.8333, 0.5, 0.1246], ["C", 0.0, 0.8333, 0.1246], ["C", 0.0, 0.3333, 0.1246], ["Si", 0.1667, 0.6667, 0.1661], ["Si", 0.3333, 0.0, 0.1661], ["Si", 0.1667, 0.1667, 0.1661], ["Si", 0.3333, 0.5, 0.1661], ["Si", 0.5, 0.8333, 0.1661], ["Si", 0.5, 0.3333, 0.1661], ["Si", 0.6667, 0.6667, 0.1661], ["Si", 0.8333, 0.0, 0.1661], ["Si", 0.6667, 0.1667, 0.1661], ["Si", 0.8333, 0.5, 0.1661], ["Si", 0.0, 0.8333, 0.1661], ["Si", 0.0, 0.3333, 0.1661], ["C", 1.0, 0.5, 0.1798], ["C", 0.1667, 0.8333, 0.1798], ["C", 0.0, 0.0, 0.1798], ["C", 0.1667, 0.3333, 0.1798], ["C", 0.3333, 0.6667, 0.1798], ["C", 0.3333, 0.1667, 0.1798], ["C", 0.5, 0.5, 0.1798], ["C", 0.6667, 0.8333, 0.1798], ["C", 0.5, 1.0, 0.1798], ["C", 0.6667, 0.3333, 0.1798], ["C", 0.8333, 0.6667, 0.1798], ["C", 0.8333, 0.1667, 0.1798], ["Si", 1.0, 0.5, 0.2214], ["Si", 0.1667, 0.8333, 0.2214], ["Si", 0.0, 0.0, 0.2214], ["Si", 0.1667, 0.3333, 0.2214], ["Si", 0.3333, 0.6667, 0.2214], ["Si", 0.3333, 0.1667, 0.2214], ["Si", 0.5, 0.5, 0.2214], ["Si", 0.6667, 0.8333, 0.2214], ["Si", 0.5, 1.0, 0.2214], ["Si", 0.6667, 0.3333, 0.2214], ["Si", 0.8333, 0.6667, 0.2214], ["Si", 0.8333, 0.1667, 0.2214], ["C", 0.1667, 0.6667, 0.2353], ["C", 0.3333, 0.0, 0.2353], ["C", 0.1667, 0.1667, 0.2353], ["C", 0.3333, 0.5, 0.2353], ["C", 0.5, 0.8333, 0.2353], ["C", 0.5, 0.3333, 0.2353], ["C", 0.6667, 0.6667, 0.2353], ["C", 0.8333, 0.0, 0.2353], ["C", 0.6667, 0.1667, 0.2353], ["C", 0.8333, 0.5, 0.2353], ["C", 0.0, 0.8333, 0.2353], ["C", 0.0, 0.3333, 0.2353], ["H", 0.1667, 0.6667, 0.2588], ["H", 0.3333, 0.0, 0.2588], ["H", 0.1667, 0.1667, 0.2588], ["H", 0.3333, 0.5, 0.2588], ["H", 0.5, 0.8333, 0.2588], ["H", 0.5, 0.3333, 0.2588], ["H", 0.6667, 0.6667, 0.2588], ["H", 0.8333, 0.0, 0.2588], ["H", 0.6667, 0.1667, 0.2588], ["H", 0.8333, 0.5, 0.2588], ["H", 0.0, 0.8333, 0.2588], ["H", 0.0, 0.3333, 0.2588], ["O", 0.7652, 0.5866, 0.7991], ["O", 0.385, 0.7172, 0.7373], ["O", 0.3146, 0.1645, 0.9633], ["Zn", 0.8326, 0.9939, 0.6616], ["O", 0.4844, 0.1943, 0.8574], ["O", 0.1511, 0.6553, 0.919], ["Zn", 0.6668, 0.5037, 0.9363], ["Zn", 0.832, 0.3181, 0.9374], ["O", 0.5186, 0.0109, 0.638], ["Ti", 0.7145, 0.0188, 0.7688], ["Ti", 0.6502, 0.6469, 0.8667], ["O", 0.6693, 0.5106, 0.6859], ["Ti", 0.6967, 0.5308, 0.7633], ["O", 0.8128, 0.8138, 0.6889], ["O", 0.6235, 0.9846, 0.8528], ["O", 0.0003, 0.5002, 0.6393], ["Zn", 0.0385, 0.3309, 0.7696], ["O", 0.8448, 0.6593, 0.9638], ["O", 0.1602, 0.5017, 0.6862], ["O", 0.0114, 0.0071, 0.9638], ["Ti", 0.8669, 0.2807, 0.8275], ["O", 0.6738, 0.3402, 0.9635], ["O", 0.3147, 0.5499, 0.8], ["Ti", 0.499, 0.1936, 0.7674], ["O", 0.2102, 0.351, 0.7486], ["O", 0.8503, 0.1175, 0.8026], ["O", 0.6676, 0.494, 0.8557], ["O", 0.3449, 0.8606, 0.6913], ["O", 0.1782, 0.356, 0.964], ["Zn", 0.5734, 0.7266, 0.727], ["O", 0.1577, 0.8365, 0.9634], ["Zn", 0.3648, 0.6658, 0.8821], ["O", 0.0078, 0.5089, 0.9641], ["O", 0.3961, 0.0733, 0.7996], ["O", 0.9108, 0.1687, 0.8548], ["Zn", 0.348, 0.0054, 0.6613], ["Zn", 0.3455, 0.8472, 0.9364], ["Zn", 0.1663, 0.1735, 0.6608], ["O", 0.4996, 0.3316, 0.9153], ["O", 0.8142, 0.658, 0.6382], ["O", 0.67, 0.827, 0.6383], ["Zn", 0.8367, 0.0108, 0.9489], ["O", 0.1695, 0.1531, 0.9078], ["Ti", 0.0081, 0.344, 0.667], ["Ti", 0.1747, 0.4976, 0.9375], ["O", 0.5468, 0.0243, 0.7555], ["O", 0.6708, 0.8359, 0.9641], ["O", 0.0242, 0.4141, 0.807], ["Ti", 0.3772, 0.88, 0.7319], ["O", 0.6864, 0.3549, 0.7508], ["Zn", 0.2359, 0.2056, 0.7247], ["O", 0.8418, 0.1858, 0.6382], ["Zn", 0.5627, 0.3397, 0.8249], ["O", 0.1888, 0.5765, 0.859], ["Zn", 0.3377, 0.4995, 0.6667], ["Zn", 0.2154, 0.5249, 0.7281], ["O", 0.1871, 0.8423, 0.6393], ["Ti", 0.7722, 0.9791, 0.8353], ["Zn", 0.2507, 0.8797, 0.7946], ["Zn", 0.0283, 0.6528, 0.7615], ["Zn", 0.6418, 0.0084, 0.8966], ["O", 0.5194, 0.1652, 0.6853], ["Ti", 0.1967, 0.6054, 0.8196], ["O", 0.5167, 0.6704, 0.6861], ["Ti", 0.6677, 0.655, 0.6664], ["O", 0.4921, 0.6428, 0.8535], ["Zn", 0.9067, 0.0622, 0.7205], ["O", 0.6747, 0.3286, 0.6391], ["Ti", 0.6686, 0.1675, 0.6673], ["Zn", 0.4949, 0.3283, 0.6733], ["Zn", 0.5039, 0.835, 0.6658], ["Zn", 0.3809, 0.4481, 0.7739], ["Zn", 0.8562, 0.8515, 0.9003], ["O", 0.8391, 0.1777, 0.965], ["O", 0.3267, 0.5166, 0.9161], ["O", 0.314, 0.314, 0.6874], ["Zn", 0.3484, 0.3518, 0.9371], ["O", 0.5037, 0.5085, 0.6391], ["O", 0.6588, 0.8759, 0.8013], ["O", 0.0136, 0.8373, 0.9165], ["O", 0.5619, 0.579, 0.7524], ["Zn", 0.8825, 0.5659, 0.8262], ["O", 0.327, 0.6669, 0.9638], ["Ti", 0.9538, 0.8036, 0.7108], ["O", 0.4793, 0.8211, 0.9096], ["O", 0.6799, 0.0166, 0.6837], ["Zn", 0.5175, 0.1719, 0.9384], ["O", 0.2144, 0.8332, 0.7519], ["O", 0.8736, 0.6802, 0.7436], ["O", 0.3493, 0.8036, 0.8208], ["O", 0.0742, 0.6864, 0.8055], ["O", 0.0035, 0.016, 0.6396], ["O", 0.4984, 0.3581, 0.7866], ["O", 0.3383, 0.6737, 0.6403], ["O", 0.4917, 0.0046, 0.9633], ["Zn", 0.5004, 0.047, 0.8324], ["Zn", 0.0211, 0.5061, 0.8854], ["Zn", 0.5231, 0.6944, 0.9367], ["O", 0.3705, 0.1504, 0.7408], ["Zn", 0.0052, 0.1896, 0.8933], ["O", 0.0311, 0.4898, 0.7453], ["O", 0.6751, 0.1969, 0.909], ["O", 0.8401, 0.3352, 0.6863], ["O", 0.855, 0.5189, 0.9151], ["O", 0.3175, 0.0098, 0.9174], ["Zn", 0.6728, 0.3362, 0.8809], ["Ti", 0.9929, 0.6687, 0.9363], ["Ti", 0.1636, 0.0143, 0.9344], ["O", 0.1577, 0.3425, 0.6383], ["O", 0.0204, 0.3606, 0.9134], ["O", 0.8306, 0.0133, 0.9073], ["O", 0.7338, 0.9065, 0.7422], ["O", 0.5082, 0.514, 0.9629], ["O", 0.6669, 0.6653, 0.9074], ["O", 0.0587, 0.0021, 0.7191], ["Zn", 0.4826, 0.7239, 0.8143], ["O", 0.8015, 0.8343, 0.8553], ["O", 0.0093, 0.6983, 0.6894], ["Zn", 0.8389, 0.3469, 0.7298], ["O", 0.6904, 0.246, 0.8141], ["Zn", 0.8464, 0.521, 0.6654], ["Zn", 0.1709, 0.6902, 0.6678], ["Zn", 0.3593, 0.1738, 0.8884], ["O", 0.3324, 0.1633, 0.6393], ["O", 0.8746, 0.4261, 0.8552], ["O", 0.9951, 0.1881, 0.6859], ["O", 0.8646, 0.1864, 0.7476]]}, "structure_after_r2scan": {"lattice_angstrom": [[9.228, 5.328, 0.0], [-9.228, 5.328, 0.0], [0.0, 0.0, 45.48]], "sites_fractional": [["Si", 0.9992, 0.4991, 0.6029], ["Si", 0.1687, 0.8328, 0.6036], ["Si", 1.0, 0.9994, 0.6032], ["Si", 0.1644, 0.3331, 0.6019], ["Si", 0.3327, 0.6659, 0.6037], ["Si", 0.3342, 0.1645, 0.6029], ["Si", 0.4991, 0.4983, 0.6025], ["Si", 0.6656, 0.8294, 0.602], ["Si", 0.5029, 0.9996, 0.6015], ["Si", 0.6673, 0.3308, 0.6031], ["Si", 0.8299, 0.664, 0.6024], ["Si", 0.8338, 0.1681, 0.6018], ["C", 0.1663, 0.6654, 0.5895], ["C", 0.3344, 0.999, 0.5889], ["C", 0.1672, 0.1663, 0.5893], ["C", 0.3326, 0.4993, 0.5893], ["C", 0.4994, 0.8311, 0.589], ["C", 0.5004, 0.332, 0.5895], ["C", 0.6649, 0.6643, 0.5881], ["C", 0.8328, 0.9991, 0.5892], ["C", 0.6674, 0.1663, 0.5881], ["C", 0.8331, 0.4987, 0.5891], ["C", 0.0, 0.8322, 0.5899], ["C", 0.9997, 0.3337, 0.5883], ["Si", 0.1665, 0.6663, 0.5477], ["Si", 0.3334, 0.9998, 0.5474], ["Si", 0.1668, 0.1665, 0.5475], ["Si", 0.3332, 0.5001, 0.5475], ["Si", 0.4995, 0.8325, 0.5473], ["Si", 0.5002, 0.333, 0.5476], ["Si", 0.6661, 0.666, 0.547], ["Si", 0.8331, 0.9997, 0.5474], ["Si", 0.6668, 0.1667, 0.547], ["Si", 0.8333, 0.4996, 0.5475], ["Si", 0.0, 0.833, 0.5478], ["Si", 0.9999, 0.3336, 0.547], ["C", 0.1667, 0.5, 0.5335], ["C", 0.3333, 0.8333, 0.5335], ["C", 0.1667, 1.0, 0.5335], ["C", 0.3333, 0.3333, 0.5335], ["C", 0.5, 0.6667, 0.5335], ["C", 0.5, 0.1667, 0.5335], ["C", 0.6667, 0.5, 0.5335], ["C", 0.8333, 0.8333, 0.5335], ["C", 0.6667, 1.0, 0.5335], ["C", 0.8333, 0.3333, 0.5335], ["C", 0.0, 0.6667, 0.5335], ["C", 0.0, 0.1667, 0.5335], ["Si", 0.1667, 0.5, 0.4918], ["Si", 0.3333, 0.8333, 0.4918], ["Si", 0.1667, 1.0, 0.4918], ["Si", 0.3333, 0.3333, 0.4918], ["Si", 0.5, 0.6667, 0.4918], ["Si", 0.5, 0.1667, 0.4918], ["Si", 0.6667, 0.5, 0.4918], ["Si", 0.8333, 0.8333, 0.4918], ["Si", 0.6667, 1.0, 0.4918], ["Si", 0.8333, 0.3333, 0.4918], ["Si", 0.0, 0.6667, 0.4918], ["Si", 0.0, 0.1667, 0.4918], ["C", 0.1667, 0.6667, 0.478], ["C", 0.3333, 0.0, 0.478], ["C", 0.1667, 0.1667, 0.478], ["C", 0.3333, 0.5, 0.478], ["C", 0.5, 0.8333, 0.478], ["C", 0.5, 0.3333, 0.478], ["C", 0.6667, 0.6667, 0.478], ["C", 0.8333, 0.0, 0.478], ["C", 0.6667, 0.1667, 0.478], ["C", 0.8333, 0.5, 0.478], ["C", 0.0, 0.8333, 0.478], ["C", 0.0, 0.3333, 0.478], ["Si", 0.1667, 0.6667, 0.4365], ["Si", 0.3333, 0.0, 0.4365], ["Si", 0.1667, 0.1667, 0.4365], ["Si", 0.3333, 0.5, 0.4365], ["Si", 0.5, 0.8333, 0.4365], ["Si", 0.5, 0.3333, 0.4365], ["Si", 0.6667, 0.6667, 0.4365], ["Si", 0.8333, 0.0, 0.4365], ["Si", 0.6667, 0.1667, 0.4365], ["Si", 0.8333, 0.5, 0.4365], ["Si", 0.0, 0.8333, 0.4365], ["Si", 0.0, 0.3333, 0.4365], ["C", 1.0, 0.5, 0.4227], ["C", 0.1667, 0.8333, 0.4227], ["C", 0.0, 0.0, 0.4227], ["C", 0.1667, 0.3333, 0.4227], ["C", 0.3333, 0.6667, 0.4227], ["C", 0.3333, 0.1667, 0.4227], ["C", 0.5, 0.5, 0.4227], ["C", 0.6667, 0.8333, 0.4227], ["C", 0.5, 1.0, 0.4227], ["C", 0.6667, 0.3333, 0.4227], ["C", 0.8333, 0.6667, 0.4227], ["C", 0.8333, 0.1667, 0.4227], ["Si", 1.0, 0.5, 0.3811], ["Si", 0.1667, 0.8333, 0.3811], ["Si", 0.0, 0.0, 0.3811], ["Si", 0.1667, 0.3333, 0.3811], ["Si", 0.3333, 0.6667, 0.3811], ["Si", 0.3333, 0.1667, 0.3811], ["Si", 0.5, 0.5, 0.3811], ["Si", 0.6667, 0.8333, 0.3811], ["Si", 0.5, 1.0, 0.3811], ["Si", 0.6667, 0.3333, 0.3811], ["Si", 0.8333, 0.6667, 0.3811], ["Si", 0.8333, 0.1667, 0.3811], ["C", 0.1667, 0.6667, 0.3672], ["C", 0.3333, 0.0, 0.3672], ["C", 0.1667, 0.1667, 0.3672], ["C", 0.3333, 0.5, 0.3672], ["C", 0.5, 0.8333, 0.3672], ["C", 0.5, 0.3333, 0.3672], ["C", 0.6667, 0.6667, 0.3672], ["C", 0.8333, 0.0, 0.3672], ["C", 0.6667, 0.1667, 0.3672], ["C", 0.8333, 0.5, 0.3672], ["C", 0.0, 0.8333, 0.3672], ["C", 0.0, 0.3333, 0.3672], ["H", 0.1667, 0.6667, 0.3437], ["H", 0.3333, 0.0, 0.3437], ["H", 0.1667, 0.1667, 0.3437], ["H", 0.3333, 0.5, 0.3437], ["H", 0.5, 0.8333, 0.3437], ["H", 0.5, 0.3333, 0.3437], ["H", 0.6667, 0.6667, 0.3437], ["H", 0.8333, 0.0, 0.3437], ["H", 0.6667, 0.1667, 0.3437], ["H", 0.8333, 0.5, 0.3437], ["H", 0.0, 0.8333, 0.3437], ["H", 0.0, 0.3333, 0.3437], ["Si", 0.0002, 0.501, 0.0006], ["Si", 0.1653, 0.8338, 0.9998], ["Si", 0.0022, 0.0008, 0.0001], ["Si", 0.1672, 0.3358, 0.0005], ["Si", 0.3321, 0.667, 0.0001], ["Si", 0.3297, 0.1658, 0.9996], ["Si", 0.5009, 0.5019, 0.9994], ["Si", 0.6654, 0.8319, 0.0], ["Si", 0.4986, 0.0001, 0.999], ["Si", 0.6673, 0.3335, 0.9996], ["Si", 0.8345, 0.6656, 0.9999], ["Si", 0.8333, 0.1692, 0.0007], ["C", 0.1665, 0.6682, 0.0138], ["C", 0.332, 0.0004, 0.0133], ["C", 0.1661, 0.1684, 0.0138], ["C", 0.3346, 0.5016, 0.0138], ["C", 0.4992, 0.8336, 0.0133], ["C", 0.4989, 0.3332, 0.0126], ["C", 0.6678, 0.6664, 0.0134], ["C", 0.8338, 0.0004, 0.0132], ["C", 0.6652, 0.1665, 0.0136], ["C", 0.8331, 0.4993, 0.0139], ["C", 0.9995, 0.8334, 0.0137], ["C", 0.0007, 0.335, 0.0141], ["Si", 0.1667, 0.6671, 0.0553], ["Si", 0.333, 1.0, 0.055], ["Si", 0.1665, 0.167, 0.0553], ["Si", 0.3338, 0.5004, 0.0553], ["Si", 0.4997, 0.8334, 0.055], ["Si", 0.4996, 0.3331, 0.0548], ["Si", 0.6668, 0.6664, 0.0551], ["Si", 0.8334, 0.9998, 0.0551], ["Si", 0.666, 0.1665, 0.0551], ["Si", 0.8332, 0.4996, 0.0553], ["Si", 0.9998, 0.8332, 0.0553], ["Si", 0.0001, 0.3337, 0.0555], ["C", 0.1667, 0.5, 0.0691], ["C", 0.3333, 0.8333, 0.0691], ["C", 0.1667, 1.0, 0.0691], ["C", 0.3333, 0.3333, 0.0691], ["C", 0.5, 0.6667, 0.0691], ["C", 0.5, 0.1667, 0.0691], ["C", 0.6667, 0.5, 0.0691], ["C", 0.8333, 0.8333, 0.0691], ["C", 0.6667, 1.0, 0.0691], ["C", 0.8333, 0.3333, 0.0691], ["C", 0.0, 0.6667, 0.0691], ["C", 0.0, 0.1667, 0.0691], ["Si", 0.1667, 0.5, 0.1107], ["Si", 0.3333, 0.8333, 0.1107], ["Si", 0.1667, 1.0, 0.1107], ["Si", 0.3333, 0.3333, 0.1107], ["Si", 0.5, 0.6667, 0.1107], ["Si", 0.5, 0.1667, 0.1107], ["Si", 0.6667, 0.5, 0.1107], ["Si", 0.8333, 0.8333, 0.1107], ["Si", 0.6667, 1.0, 0.1107], ["Si", 0.8333, 0.3333, 0.1107], ["Si", 0.0, 0.6667, 0.1107], ["Si", 0.0, 0.1667, 0.1107], ["C", 0.1667, 0.6667, 0.1246], ["C", 0.3333, 0.0, 0.1246], ["C", 0.1667, 0.1667, 0.1246], ["C", 0.3333, 0.5, 0.1246], ["C", 0.5, 0.8333, 0.1246], ["C", 0.5, 0.3333, 0.1246], ["C", 0.6667, 0.6667, 0.1246], ["C", 0.8333, 0.0, 0.1246], ["C", 0.6667, 0.1667, 0.1246], ["C", 0.8333, 0.5, 0.1246], ["C", 0.0, 0.8333, 0.1246], ["C", 0.0, 0.3333, 0.1246], ["Si", 0.1667, 0.6667, 0.1661], ["Si", 0.3333, 0.0, 0.1661], ["Si", 0.1667, 0.1667, 0.1661], ["Si", 0.3333, 0.5, 0.1661], ["Si", 0.5, 0.8333, 0.1661], ["Si", 0.5, 0.3333, 0.1661], ["Si", 0.6667, 0.6667, 0.1661], ["Si", 0.8333, 0.0, 0.1661], ["Si", 0.6667, 0.1667, 0.1661], ["Si", 0.8333, 0.5, 0.1661], ["Si", 0.0, 0.8333, 0.1661], ["Si", 0.0, 0.3333, 0.1661], ["C", 1.0, 0.5, 0.1798], ["C", 0.1667, 0.8333, 0.1798], ["C", 0.0, 0.0, 0.1798], ["C", 0.1667, 0.3333, 0.1798], ["C", 0.3333, 0.6667, 0.1798], ["C", 0.3333, 0.1667, 0.1798], ["C", 0.5, 0.5, 0.1798], ["C", 0.6667, 0.8333, 0.1798], ["C", 0.5, 1.0, 0.1798], ["C", 0.6667, 0.3333, 0.1798], ["C", 0.8333, 0.6667, 0.1798], ["C", 0.8333, 0.1667, 0.1798], ["Si", 1.0, 0.5, 0.2214], ["Si", 0.1667, 0.8333, 0.2214], ["Si", 0.0, 0.0, 0.2214], ["Si", 0.1667, 0.3333, 0.2214], ["Si", 0.3333, 0.6667, 0.2214], ["Si", 0.3333, 0.1667, 0.2214], ["Si", 0.5, 0.5, 0.2214], ["Si", 0.6667, 0.8333, 0.2214], ["Si", 0.5, 1.0, 0.2214], ["Si", 0.6667, 0.3333, 0.2214], ["Si", 0.8333, 0.6667, 0.2214], ["Si", 0.8333, 0.1667, 0.2214], ["C", 0.1667, 0.6667, 0.2353], ["C", 0.3333, 0.0, 0.2353], ["C", 0.1667, 0.1667, 0.2353], ["C", 0.3333, 0.5, 0.2353], ["C", 0.5, 0.8333, 0.2353], ["C", 0.5, 0.3333, 0.2353], ["C", 0.6667, 0.6667, 0.2353], ["C", 0.8333, 0.0, 0.2353], ["C", 0.6667, 0.1667, 0.2353], ["C", 0.8333, 0.5, 0.2353], ["C", 0.0, 0.8333, 0.2353], ["C", 0.0, 0.3333, 0.2353], ["H", 0.1667, 0.6667, 0.2588], ["H", 0.3333, 0.0, 0.2588], ["H", 0.1667, 0.1667, 0.2588], ["H", 0.3333, 0.5, 0.2588], ["H", 0.5, 0.8333, 0.2588], ["H", 0.5, 0.3333, 0.2588], ["H", 0.6667, 0.6667, 0.2588], ["H", 0.8333, 0.0, 0.2588], ["H", 0.6667, 0.1667, 0.2588], ["H", 0.8333, 0.5, 0.2588], ["H", 0.0, 0.8333, 0.2588], ["H", 0.0, 0.3333, 0.2588], ["O", 0.7414, 0.5359, 0.7981], ["O", 0.3666, 0.6876, 0.7374], ["O", 0.3142, 0.1601, 0.9632], ["Zn", 0.8283, 0.9837, 0.6607], ["O", 0.4799, 0.1961, 0.857], ["O", 0.149, 0.6486, 0.9187], ["Zn", 0.6642, 0.4982, 0.9374], ["Zn", 0.8265, 0.3091, 0.9374], ["O", 0.5149, 0.0038, 0.6378], ["Ti", 0.6964, 0.9871, 0.7687], ["Ti", 0.6467, 0.6364, 0.868], ["O", 0.6629, 0.4989, 0.6858], ["Ti", 0.6813, 0.5006, 0.7611], ["O", 0.8066, 0.8013, 0.6887], ["O", 0.612, 0.9713, 0.8524], ["O", 0.9969, 0.4932, 0.6396], ["Zn", 0.0195, 0.2986, 0.7695], ["O", 0.843, 0.6547, 0.9637], ["O", 0.1532, 0.4865, 0.6861], ["O", 0.0106, 0.0028, 0.9636], ["Ti", 0.8576, 0.2609, 0.8284], ["O", 0.6718, 0.3353, 0.9633], ["O", 0.3027, 0.513, 0.8017], ["Ti", 0.4778, 0.1637, 0.7677], ["O", 0.1919, 0.3216, 0.7483], ["O", 0.8292, 0.0921, 0.8025], ["O", 0.6779, 0.4928, 0.8558], ["O", 0.3384, 0.8443, 0.6913], ["O", 0.1758, 0.3507, 0.9642], ["Zn", 0.554, 0.6959, 0.7273], ["O", 0.1565, 0.8319, 0.9632], ["Zn", 0.3595, 0.6528, 0.8823], ["O", 0.0064, 0.505, 0.9641], ["O", 0.3813, 0.0417, 0.8002], ["O", 0.9035, 0.1474, 0.8543], ["Zn", 0.3431, 0.9943, 0.6614], ["Zn", 0.3429, 0.8411, 0.9365], ["Zn", 0.1627, 0.1639, 0.6601], ["O", 0.4978, 0.3264, 0.915], ["O", 0.8086, 0.6501, 0.6381], ["O", 0.6655, 0.8192, 0.6383], ["Zn", 0.8347, 0.0051, 0.9491], ["O", 0.1657, 0.1455, 0.9077], ["Ti", 0.0003, 0.3285, 0.6673], ["Ti", 0.1706, 0.4899, 0.9379], ["O", 0.5294, 0.9923, 0.7555], ["O", 0.6684, 0.8312, 0.9641], ["O", 0.0144, 0.3854, 0.8069], ["Ti", 0.3608, 0.8518, 0.7319], ["O", 0.6636, 0.3225, 0.7493], ["Zn", 0.2224, 0.1806, 0.7239], ["O", 0.8381, 0.1787, 0.6382], ["Zn", 0.5697, 0.3427, 0.8236], ["O", 0.1819, 0.5563, 0.8597], ["Zn", 0.3309, 0.4892, 0.6663], ["Zn", 0.1965, 0.4959, 0.7282], ["O", 0.1831, 0.836, 0.6394], ["Ti", 0.7575, 0.9589, 0.8352], ["Zn", 0.2412, 0.8471, 0.7942], ["Zn", 0.012, 0.6229, 0.762], ["Zn", 0.6361, 0.9983, 0.8969], ["O", 0.5122, 0.153, 0.6852], ["Ti", 0.1847, 0.5742, 0.82], ["O", 0.5092, 0.6567, 0.6858], ["Ti", 0.6623, 0.6434, 0.666], ["O", 0.4874, 0.6273, 0.8542], ["Zn", 0.8889, 0.0347, 0.7197], ["O", 0.6714, 0.3217, 0.6392], ["Ti", 0.6619, 0.1559, 0.6671], ["Zn", 0.4876, 0.3163, 0.6726], ["Zn", 0.4988, 0.8233, 0.6656], ["Zn", 0.361, 0.4137, 0.774], ["Zn", 0.8526, 0.8435, 0.901], ["O", 0.8378, 0.1726, 0.9648], ["O", 0.3216, 0.507, 0.9163], ["O", 0.3064, 0.2987, 0.6877], ["Zn", 0.3453, 0.3447, 0.9377], ["O", 0.4982, 0.5005, 0.6389], ["O", 0.6483, 0.8465, 0.8015], ["O", 0.012, 0.8303, 0.9163], ["O", 0.542, 0.5455, 0.7519], ["Zn", 0.873, 0.5476, 0.8269], ["O", 0.3249, 0.6619, 0.9637], ["Ti", 0.941, 0.7825, 0.7112], ["O", 0.4743, 0.811, 0.9094], ["O", 0.6752, 0.0054, 0.6834], ["Zn", 0.5132, 0.1653, 0.9385], ["O", 0.1961, 0.8034, 0.7516], ["O", 0.8573, 0.6515, 0.7436], ["O", 0.3351, 0.7663, 0.8187], ["O", 0.0589, 0.6566, 0.8057], ["O", 0.0002, 0.0088, 0.6393], ["O", 0.4739, 0.3227, 0.7864], ["O", 0.3334, 0.6663, 0.6402], ["O", 0.4906, 0.9996, 0.9631], ["Zn", 0.5025, 0.0524, 0.833], ["Zn", 0.0147, 0.4964, 0.8859], ["Zn", 0.5185, 0.6882, 0.9375], ["O", 0.3502, 0.1163, 0.7406], ["Zn", 0.9991, 0.1798, 0.8935], ["O", 0.0122, 0.4588, 0.7456], ["O", 0.6702, 0.1877, 0.9087], ["O", 0.8326, 0.321, 0.6862], ["O", 0.8539, 0.5123, 0.9148], ["O", 0.3153, 0.0044, 0.9171], ["Zn", 0.6651, 0.3285, 0.8817], ["Ti", 0.9908, 0.662, 0.9366], ["Ti", 0.1609, 0.007, 0.9346], ["O", 0.1536, 0.3336, 0.6384], ["O", 0.0158, 0.3513, 0.9138], ["O", 0.8248, 0.0038, 0.9075], ["O", 0.7174, 0.8754, 0.7422], ["O", 0.505, 0.5087, 0.9629], ["O", 0.6638, 0.6569, 0.9084], ["O", 0.0451, 0.979, 0.7199], ["Zn", 0.4714, 0.6922, 0.8133], ["O", 0.7952, 0.8208, 0.8562], ["O", 0.0016, 0.6842, 0.6893], ["Zn", 0.8213, 0.3161, 0.7296], ["O", 0.6822, 0.231, 0.8146], ["Zn", 0.8387, 0.5078, 0.6644], ["Zn", 0.1634, 0.6767, 0.6666], ["Zn", 0.3526, 0.1696, 0.8881], ["O", 0.3318, 0.1579, 0.6393], ["O", 0.8702, 0.4067, 0.8555], ["O", 0.9864, 0.1723, 0.6862], ["O", 0.846, 0.1549, 0.7475]]}, "definitions": "The barrier for holes is the channel's valence edge less the insulator's, and that for electrons is the insulator's conduction edge less the channel's. By our own rule, the glass's valence edge passes over one filled level for every 20 anions, which in oxides usually puts it 0.2 to 0.7 eV under the highest, and with nitrogen can put it further. Its conduction edge passes over up to as many empty levels that are spread over fewer than ten atoms.", "run_times": ["r²SCAN and HSE06 on the channel's crystal (8 atoms): 8 s on 16 vCPUs (Intel Xeon).", "melt, quench and vibrations of the glass with PET-MAD, 6 runs (124 atoms): 2,600 to 3,142 s each on 4 vCPUs (AMD EPYC).", "r²SCAN relaxation of the glass in the DFT code, 6 runs (124 atoms): 195 to 1,601 s each on 16 vCPUs (AMD EPYC, Intel Xeon).", "levels of the glass in the DFT code, once with HSE06 and twice with dielectric-dependent PBE0, 6 runs (124 atoms): 443 to 730 s each on 16 vCPUs (AMD EPYC, Intel Xeon).", "melt and quench of the insulator on the channel with PET-MAD, 10 runs (295 atoms): 630 to 1,746 s each on 16 vCPUs (AMD EPYC, Intel Xeon).", "r²SCAN relaxation of the stack in the DFT code, 10 runs (391 atoms): 179 to 427 s each on 16 vCPUs (AMD EPYC, Intel Xeon)."]}